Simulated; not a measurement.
{"formula": "VO(PO4)", "space_group": "P4/n", "property": "point defect", "of": {"defect": "Mo on V's site"}, "method": {"name": "r²SCAN+rVV10 supercell at one k-point, searched from several starting structures in PBEsol, relaxed in VASP, given its energies by single points in our DFT code, corrected for its size, and set against HSE06's band edges", "program": "VASP 6.6.1 for the supercells' structures, with our DFT code for their energies, our DFT code for the band edges and the permittivity, and pydefect 0.10.1 for the correction", "known_error": "Twenty donors' levels were 0.15 eV from measured ones on average, but the seven deeper than 0.1 eV were 0.4 off and the worst 1.4; formation energies were 0.5 eV off for Schottky and Frenkel pairs, nearly all in halides, and a like calculation of neutral oxygen vacancies was 0.8 eV off. All those tests but the oxygen vacancies' had VASP's energies for the supercells, and not our DFT code's. The cells weren't relaxed again in our DFT code, which would usually change the energies only slightly. A capture's relaxation and emission peak are more sensitive to that."}, "notes": ["Charges from +1 to −1 were calculated, in a supercell of 84 atoms whose images lie 9.7 Å apart. There, at one mean-value k-point, away from Γ, VASP relaxed ten defect structures with PBEsol, and then, with r²SCAN+rVV10, the best at each charge that the defect held. A relaxation stops, often at its first step in the second functional, once it is predicted to gain under 4 meV more in the first or 8 meV in the second, and that gain is counted. One that runs out of steps may have up to 50 meV left. The size correction (after Kumagai and Oba) uses a static permittivity of 3.8 to 18.3 by axis.", "Only the nearest neighbours are listed, so longer bonds may be left out. In such a compound of V, HSE06's gap may be too wide as well as too narrow, and the levels' depths err with it. The edges' error also passes into the formation energies of charged states, and of those with a shallow or localised carrier.", "The remaining notes are on the crystal's structure and ground state.", "The gap in r²SCAN+rVV10 is typically 20 to 30% too narrow, by our tests."], "caution": "Some of these results are doubtful; see the notes after them.", "structure": {"origin_choice": 2, "cell": {"a": 6.16, "c": 4.156}, "sites": [["V", "2c", 0.25, 0.25, 0.1235], ["P", "2a", 0.25, 0.75, 0], ["O", "2c", 0.25, 0.25, 0.7458], ["O", "8g", 0.0486, 0.7272, 0.7845]], "relaxed_in": "r²SCAN+rVV10", "starting_structure": "a calculated one from the Materials Project"}, "values": {"host_band_gap_eV": 3.1, "stable_charges": [1, 0], "further_charges_may_be_stable": true, "transition_levels": [{"charges": "+1/0", "above_valence_band_eV": 2.18, "below_conduction_band_eV": 0.92, "kind": "electron localised at the defect"}], "formation_energy_with_fermi_level_at_valence_band_top_eV": {"+1": -1.94, "0": 0.24}, "formation_energy_with_fermi_level_in_mid_gap_eV": -0.39, "growth_for_these_energies": {"favours_the_defect": "most", "chemical_potentials_from_elements_at_0_K_eV": {"Mo": -3.73, "V": -5.03}, "in_equilibrium_with": ["solid MoO(PO₄) from the Materials Project"]}, "unpaired_electrons": {"+1": 0, "0": 1}, "capture_of_a_carrier": {"charge_before": 0, "captures": "hole", "zero_phonon_line_eV": 2.18, "relaxation_energy_eV": 0.66, "mean_phonon_energy_meV": 111, "huang_rhys_factor": 5.9, "classical_barrier_to_nonradiative_capture_eV": 0.87, "emission_peak_if_radiative_eV": 1.51, "emission_width_at_300_K_eV": 0.65}}, "ground_state": {"method": "r²SCAN+rVV10", "program": "our DFT code", "energy_above_hull_meV_per_atom": 21, "magnetic_order": "none"}, "notes_on_the_results": {"notes": ["Aligned by the mean electrostatic potential, HSE06's valence-band top lies 0.73 eV below r²SCAN+rVV10's, and its conduction-band bottom 0.56 eV above r²SCAN+rVV10's, whose gap is 1.81 eV with the supercell's settings. Unless it is said below, a deep level stays put while those edges move, so its depth changes by that edge's shift.", "The formation energies and levels are from single points in our DFT code with r²SCAN+rVV10, at the same k-point, on the structures that VASP relaxed: the perfect cell's and the defect's at a charge of +1, and also as the trapped electron distorts it. The elements' energies are our DFT code's too, as the chemical potentials are. The structures, the spins, the orbitals that decide which states count and the relaxation that follows a capture are VASP's. So are r²SCAN's own gap and band edges above, and the energy by which the perfect crystal traps a carrier, which therefore compares only roughly with the energies here.", "At the level (+1/0) the electron is localised on a single V (one with 6 O neighbours). Its energy is taken from the orbital that it fills, in the distorted cell with that orbital empty, since r²SCAN would spread it out, and moves with the conduction-band bottom from r²SCAN to HSE06. It isn't known whether the defect can turn negative, since no starting structure put a second electron into the first one's distortion.", "At a charge of +1, it has 5 O at 1.66 to 1.92 Å, where V had 5 O at 1.57 to 1.88 Å. At a charge of 0 the defect has the localised electron. 81% of its orbital is on one V. The V's 6 bonds to O, of 1.62 to 2.58 Å, lengthen by between 0.02 and 0.09 Å.", "At a charge of 0 the defect can capture a hole from the valence-band top, which frees 2.18 eV. The atoms then move, by 1.1 amu^½ Å in mass-weighted distance, and give 0.66 eV to phonons, so the emission peaks at 1.51 eV. Of that relaxation, 0.25 eV is the correction for the cell's size, mostly for the ions' polarisation beyond it. The motion and its forces are only those within the cell. By the forces that set off that motion, the phonons' mean energy is 111 meV, and so the Huang–Rhys factor is 5.9. That makes the band 0.64 eV wide at half its height in the cold, and 0.65 eV at 300 K. The two states' parabolas cross 0.87 eV up, which is the classical barrier to capture without light. Any error in HSE06's gap passes into these energies. Stiff modes rule the phonons' mean energy, so the Huang–Rhys factor is a lower bound. This isn't the light of a transition within Mo's own d or f shells, which wasn't calculated. The hole is taken from its band's edge, though by this method it first traps itself in this crystal, by perhaps 0.22 eV, which would lower the zero-phonon line by as much. In our tests in GaN, this method's emission peaks were 0.15 to 0.9 eV too low.", "Where Mo has a partly filled d or f shell, its levels are less sure, since r²SCAN misplaces such a shell. At a charge of −1 the extra electrons spread widely from each of the search's usual starting structures that settled in PBEsol, whose conduction band lies too low. So four distorted starting structures were relaxed again at a k-point where that band lies 0.09 eV higher. None gave a settled structure with those electrons localised in the gap. A DX centre isn't ruled out.", "By this method an electron also traps itself in the perfect crystal, by 0.54 eV, so no more than the rest of its depth binds it to the defect.", "O₂ is taken as no richer than at 1000 K and 1 bar, and all else is at 0 K. With the Fermi level less than 1.94 eV above the valence-band top its energy is below zero, so it would form until it had pushed the Fermi level back.", "The remaining notes are on the crystal's structure and ground state.", "The crystal lies 21 meV per atom above another structure of this formula, one from the Materials Project in space group P4/n too but with its atoms arranged differently."]}, "run_times": {"this_property": ["Our DFT code, r²SCAN single point, 2 runs (14 atoms): 7 s (54 k-points) and 11 s (216 k-points) on 4 vCPUs (AMD EPYC).", "Our DFT code, r²SCAN single point with band energies, 3 runs (14 atoms): from 6 s (54 k-points, bands at 6 k-points) to 12 s (54 k-points, bands at 67 k-points) on 4 vCPUs (AMD EPYC), summing to 28 s.", "Our DFT code, HSE06 single point with band energies (14 atoms, 54 k-points, bands at 1 k-point): 34 s on 16 vCPUs (AMD EPYC).", "Our DFT code, r²SCAN DFPT Γ-point phonons, permittivity and Born charges with their ground state (14 atoms, 90 k-points, further k-points of its own for the field's response): 34 s on 16 vCPUs (AMD EPYC).", "pydefect, finite-size charge corrections, 18 runs: 2 to 6 s each on 4 vCPUs, summing to 44 s.", "Our DFT code, r²SCAN+rVV10 single point, 3 runs (84 atoms, 1 k-point): from 23 s to 44 s (both of those: charged cell) on 4 vCPUs (Intel Xeon), summing to 1.7 min.", "Our DFT code, r²SCAN+rVV10 single point with band energies, 2 runs (14 atoms, 128 k-points): 11 s (bands at 4 k-points) and 16 s (bands at 16 k-points) on 4 vCPUs (Intel Xeon).", "Its runs, timed or not, include those on the perfect crystal, and any on an element, but not those behind its hull of competing phases."]}}